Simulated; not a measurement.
{"material": "amorphous Al₄₈Ba₂₄Si₁₇Ca₁₁ oxide", "family": "silicate glasses and oxynitrides", "design": {"base": "Al", "second": "Si", "second_percent": 17, "third": "Ba", "third_percent": 24, "fourth": "Ca", "fourth_percent": 11, "nitrogen": 0}, "nominal_atomic_percent": {"Al": 19.92, "Ba": 9.96, "Ca": 4.56, "O": 58.51, "Si": 7.05}, "method": "The learned potential PET-MAD-S 1.6 cooled 6 melts of about 100 atoms (starting temperature 3700 to 4200 K) at 82 to 93 K/ps, with its pressure corrected to DFT's, to 45% of their starting temperature, and then to 300 K in a few ps. r²SCAN+rVV10 then relaxed each glass's atoms and volume at 0 K. Springs kept the hot anions from pairing. So fast a quench leaves more disorder than a real glass has, and the composition may really crystallise or unmix. VASP then calculated the cells in r²SCAN+rVV10 at one k-point, without spin. A cell counts as relaxed if no force is over 0.15 eV/Å. A learned potential proposes how the ions follow a strain or a field, and directions in which it slides are pinned. That can leave one cell's modulus a fifth too high. The moduli are Voigt's averages, an upper bound. Neighbours are counted within 1.32 times the cation's usual distance to its three nearest anions, and their means are over the cations. The mean bond length averages each kind of bond's median. The formation energy is from the elements' crystals and molecules, whose runs had their own cutoff and k-meshes, with no correction. The electrons' responses are plain r²SCAN's. The spectrum is of independent electrons on a finer mesh, with the empty bands raised by HSE06's shift. Tauc's line is fitted where α is 30,000 to 200,000 per cm, and no gap is given where it ends well below the cells' lowest transitions. The index is at 633 nm, from ε∞ in a finite field, with that spectrum's dispersion.", "check_against_measurements": {"summary": "Against measurements on dense films and bulk glasses of oxides and oxynitrides, this method's mean error, and its root-mean-square error in a change, were: density 1% low and 5% (45 cases); Young's modulus 18% low and 21% (29 cases); index 1% high and 3% (34 cases); dielectric constant κ 3% low and 37% (76 cases); Tauc gap 13% low and 23% (31 cases, and 1 with no value). Over amorphous materials of all sorts, they were 1% high and 2% for 50 bond lengths, and 1% high and 13% for 53 coordination numbers. No formation energy or thermal conductivity was compared.", "properties": {"density": {"bar": "met", "least_change_taken_as_resolved": "12%"}, "Young's modulus": {"bar": "missed, with an error in a change of 21% (23% among films), against a bar of 11% and 64% for predicting no change", "least_change_taken_as_resolved": "26%"}, "refractive index": {"bar": "missed, with an error in a change of 4.1% among films, against a bar of 3.5% and 19% for predicting no change", "least_change_taken_as_resolved": "7%"}, "dielectric constant κ": {"bar": "missed, with an error in a change of 37% (45% among films), against a bar of 15% and 90% for predicting no change", "least_change_taken_as_resolved": "57%"}, "Tauc gap": {"bar": "missed, with an error in a change of 23%, against a bar of 9% and 39% for predicting no change", "least_change_taken_as_resolved": "26%"}, "mean bond length": {"bar": "missed, with an error in a change of 2.7% among films, against a bar of 2% and 22% for predicting no change", "least_change_taken_as_resolved": "4%"}, "mean coordination number": {"bar": "missed, with an error in a change of 13% (15% among films), against a bar of 10% and 69% for predicting no change", "least_change_taken_as_resolved": "17%"}}}, "density_g_per_cm3": {"mean": 3.612, "standard_error": 0.028, "cells": 6}, "youngs_modulus_gpa": {"mean": 73.064, "standard_error": 2.841, "cells": 6}, "refractive_index": {"mean": 1.668, "standard_error": 0.005, "cells": 4}, "static_dielectric_constant": {"mean": 9.211, "standard_error": 0.54, "cells": 4}, "tauc_gap_ev": {"mean": 5.678, "standard_error": 0.07, "cells": 4}, "mean_coordination": {"mean": 5.068, "standard_error": 0.031, "cells": 6}, "mean_bond_length_angstrom": {"mean": 2.189, "standard_error": 0.006, "cells": 6}, "formation_energy_ev_per_atom": {"mean": -3.243, "standard_error": 0.008, "cells": 6}, "reuss_lower_bound_on_youngs_modulus_gpa": 68.276, "neighbours": {"Al": {"O": {"number": 4.092, "median_distance_angstrom": 1.759}}, "Ba": {"O": {"number": 7.383, "median_distance_angstrom": 2.807}}, "Ca": {"O": {"number": 5.893, "median_distance_angstrom": 2.38}}, "O": {"Al": {"number": 1.395, "median_distance_angstrom": 1.759}, "Ba": {"number": 1.259, "median_distance_angstrom": 2.807}, "Ca": {"number": 0.469, "median_distance_angstrom": 2.38}, "Si": {"number": 0.477, "median_distance_angstrom": 1.631}}, "Si": {"O": {"number": 4.0, "median_distance_angstrom": 1.631}}}, "spectrum": {"note": "Near and below the gap it includes the defect states that so fast a quench leaves.", "photon_energy_ev": [4.7, 5.2, 5.7, 6.2, 6.7, 7.2, 7.7, 8.2, 8.7], "epsilon_2": [0.0, 0.006, 0.034, 0.13, 0.305, 0.622, 1.022, 1.51, 2.027]}, "notes_on_the_results": {"remarks": ["HSE06's highest filled and lowest empty levels at Γ, which may be a defect's, lie 4.91, 5.36, 4.75, 5.15 eV apart in the cells. It puts the six levels on each side of the gap 1.09 eV further apart, on average, than r²SCAN does.", "Tauc's line is fitted to the cells' mean r²SCAN spectrum of independent electrons, raised by that much, where α is 30,000 to 200,000 cm⁻¹. α first reaches 10,000 cm⁻¹ at 5.95 eV and 100,000 cm⁻¹ at 7.10 eV.", "The cells' own indices are 1.669, 1.681, 1.663, 1.659, and those cells' mean density is 3.625 g/cm³."]}, "run_times": ["melt and quench on the learned potential PET-MAD-S 1.6 (with VASP's single points, to correct its pressure), 6 runs (99 to 101 atoms): 3,459 to 3,649 s each on 4 vCPUs (Intel Xeon).", "r²SCAN+rVV10 relaxation in VASP, 6 runs (99 to 101 atoms): 248 to 755 s each on 16 vCPUs (AMD EPYC, Intel Xeon).", "r²SCAN response to a field in VASP, 4 runs (99 to 101 atoms): 1,194 to 1,779 s each on 16 vCPUs (AMD EPYC, Intel Xeon).", "r²SCAN+rVV10 force constants in VASP, 4 runs (99 to 101 atoms): 480 to 878 s each on 16 vCPUs (AMD EPYC, Intel Xeon).", "r²SCAN+rVV10 elastic constants in VASP, 6 runs (99 to 101 atoms): 699 to 1,155 s each on 16 vCPUs (AMD EPYC, Intel Xeon).", "HSE06 levels in VASP, 4 runs (99 to 101 atoms): 233 to 326 s each on 16 vCPUs (AMD EPYC, Intel Xeon).", "r²SCAN optical spectrum in VASP, 4 runs (99 to 101 atoms): 517 to 792 s each on 16 vCPUs (AMD EPYC, Intel Xeon)."]}